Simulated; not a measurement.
{"formula": "Ni6SnGe", "space_group": "P-6m2", "property": "Bader charges", "method": {"name": "r²SCAN, with Bader's analysis of the density", "program": "our DFT code", "known_error": "In our tests on over 100 crystals, our DFT code's and VASP's mean charges of an element differed by 0.01 e in the median, and by about 0.3 e at most, in perchlorates, where our DFT code's match a calculation with all the electrons."}, "notes": ["A Bader charge is not an oxidation state: in a salt it's usually smaller, and in an alloy it also counts how the atoms share the space.", "Our own script averages the atoms' charges, and gives any maximum of the density on a bond between two like atoms of a non-metal or metalloid to those atoms.", "Electrons between the atoms, as in an electride, count as an atom's unless the density has a maximum there.", "The values leave out spin–orbit coupling."], "structure": {"cell": {"a": 5.144, "c": 4.125}, "sites": [["Ni", "3j", 0.5002, 0.4998, 0], ["Ni", "3k", 0.8262, 0.1738, 0.5], ["Sn", "1a", 0, 0, 0], ["Ge", "1d", "1/3", "2/3", 0.5]], "relaxed_in": "r²SCAN", "starting_structure": "a calculated one from the Alexandria database"}, "values": {"mean_charges_e": {"Ni": -0.12, "Sn": 0.57, "Ge": 0.15}, "mean_basin_volumes_Å3": {"Ni": 11.1, "Sn": 14.3, "Ge": 13.3}}, "ground_state": {"method": "r²SCAN", "program": "our DFT code", "energy_above_hull_meV_per_atom": 50, "magnetic_order": "none"}, "notes_on_the_results": {"notes": ["The remaining notes are on the crystal's structure and ground state.", "Another structure of this formula, one built by analogy with a form of Ni₆GeSi, in space group P4/mmm, lies 40 meV per atom below the crystal."]}, "run_times": {"this_property": ["Our DFT code, r²SCAN single point with Bader charges (8 atoms, 1,200 k-points): 66 s on 4 vCPUs (Intel Xeon)."]}}